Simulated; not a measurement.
{"formula": "CoAuS2", "space_group": "R-3m", "property": "effective masses", "method": {"name": "r²SCAN without spin–orbit coupling or phonons, as the bare bands' conductivity masses, averaged over each edge's carriers at 300 K", "program": "The DFT code and BoltzTraP2 26.3.1", "known_error": "We have no test on the edges of a gap that may lie between d levels, whose masses depend strongly on the functional."}, "notes": ["A carrier's mass is the harmonic mean over directions.", "The distance to the next band is the least at one k-point, among the states within 0.1 eV of the edge.", "Spin–orbit coupling on its heavy atoms can change the masses markedly.", "Spin–orbit coupling splits a degenerate valence top, and can make the holes' density-of-states mass lighter.", "Coordinates of k are in the reciprocal axes of the conventional cell.", "The remaining notes are on the crystal's structure and ground state.", "With spin–orbit coupling a gap in r²SCAN is usually too narrow, so it needn't be nearer the real one than the gap without."], "caution": "Some of these results are doubtful; see the notes after them.", "values": {"electron_mass_mₑ": 0.54, "electron_masses_by_direction_mₑ": {"in the ab plane": 0.67, "along c": 0.38}, "electron_density_of_states_mass_mₑ": 1.9, "effective_density_of_conduction_states_at_300_K_per_cm3": 6.5e+19, "conduction_bottom_at": "near k = (0, 0.33, 0.87)", "distance_to_the_next_conduction_band_eV": 1.64, "hole_mass_mₑ": 0.98, "hole_masses_by_direction_mₑ": {"in the ab plane": 1.4, "along c": 0.61}, "hole_density_of_states_mass_mₑ": 2.5, "effective_density_of_valence_states_at_300_K_per_cm3": 1e+20, "valence_top_at": "zone-boundary point k = (0, 0, 1.5)", "distance_to_the_next_valence_band_eV": 0.0}, "structure": {"cell": {"a": 3.358, "c": 20.705}, "sites": [["Co", "3a", 0, 0, 0], ["Au", "3b", 0, 0, 0.5], ["S", "6c", 0, 0, 0.3883]], "relaxed_in": "r²SCAN", "starting_structure": "a calculated one from the Open Quantum Materials Database"}, "ground_state": {"method": "r²SCAN", "program": "dft", "energy_above_hull_meV_per_atom": 0, "magnetic_order": "none"}, "notes_on_the_results": {"notes": ["Two bands meet at the valence top, to within 5 meV.", "The gap of these bands, 0.57 eV, is well under HSE06's with spin–orbit coupling, 1.19, but HSE06 can overstate the gaps of such compounds, so either may be the nearer.", "The remaining notes are on the crystal's structure and ground state.", "At its size, the gap in r²SCAN is typically 20 to 40% too narrow, by our tests, and can be under half the real one."]}, "run_times": {"this_property": ["r²SCAN single point with band energies, 6 runs (4 atoms, 432 k-points): from 5 s (bands at 21 k-points) to 10 s (bands at 320 k-points) on 4 vCPUs (AMD EPYC), summing to 49 s.", "BoltzTraP2, band interpolation and Boltzmann transport (4 atoms, 3 bands, 609 irreducible k-points): 43 s on 4 vCPUs (AMD EPYC).", "Together these used 6.1 vCPU-minutes."]}}